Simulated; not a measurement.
{"formula": "CaYPt2", "space_group": "P4/mmm", "property": "electric field gradients and quadrupole couplings", "method": {"name": "r²SCAN", "program": "dft", "known_error": "These runs use's own PAW data, which differ from the ground state's."}, "notes": ["The gradients are for atoms at rest. Vzz is the tensor's principal value of largest size. A coupling is the size of eQVzz/h, for the isotope's tabulated quadrupole moment Q (Stone, IAEA, INDC(NDS)-0833, 2021).", "Spin–orbit coupling is left out, which can move the gradients at and beside Pt. In our tests it moved some heavy elements' by next to nothing, and Bi's in Bi₂Se₃ by over half.", "We haven't compared a gradient at Pt with measurement, so the known error doesn't cover it."], "caution": "Some of these results are doubtful; see the notes after them.", "structure": {"cell": {"a": 3.475, "c": 7.005}, "sites": [["Ca", "1a", 0, 0, 0], ["Y", "1b", 0, 0, 0.5], ["Pt", "2h", 0.5, 0.5, 0.2675]], "relaxed_in": "r²SCAN", "starting_structure": "a calculated one from the Alexandria database"}, "values": {"sites": {"Ca": {"Vzz_1e21_V_per_m2": -0.31, "asymmetry": 0.0, "isotope": "43Ca", "quadrupole_coupling_size_MHz": 0.305, "highest_NQR_line_MHz": 0.065}, "Y": {"Vzz_1e21_V_per_m2": 1.48, "asymmetry": 0.0}, "Pt": {"Vzz_1e21_V_per_m2": -1.62, "asymmetry": 0.0, "Vzz_axis": "along c (towards a neighbouring Pt)"}}}, "ground_state": {"method": "r²SCAN", "program": "dft", "energy_above_hull_meV_per_atom": 27, "magnetic_order": "none"}, "notes_on_the_results": {"notes": ["At Pt, a coarser mesh of k-points changes the gradient by 13%.", "By Löwdin's projections in the DFT code, Pt's d orbitals hold 9.14 electrons, and dxy + dx²−y² − (dxz + dyz)/2 − dz² is −0.01, with z along the axis of Vzz. These counts move charge from anions to cations, so they compare only between sites with like neighbours, and to about 0.03 electron. A positive imbalance makes Vzz more positive, but uneven p orbitals, which aren't counted, often outweigh it.", "The gradient at Pt is what is left of large parts that cancel.", "At Ca and Y, a coarser mesh of k-points may change the gradient by up to a quarter, or by 0.04 × 10²¹ V/m² where it is small.", "The remaining notes are on the crystal's structure and ground state.", "The crystal lies 27 meV per atom above another structure of this formula, one built by analogy with a form of LuYPt₂, in space group Pmn2_1."]}, "run_times": {"this_property": ["r²SCAN single point with electric field gradients (4 atoms, 11,264 k-points): 50 s on 4 vCPUs (Intel Xeon).", "r²SCAN single point with electric field gradients on a coarser k-mesh as a check (4 atoms, 4,624 k-points): 71 s on 4 vCPUs (Intel Xeon).", "r²SCAN single point (4 atoms, 2,560 k-points): 21 s on 4 vCPUs (AMD EPYC).", "Together these used 9.5 vCPU-minutes."]}}